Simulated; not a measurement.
{"formula": "In7GeIrO8", "space_group": "F-43m", "property": "elastic stiffness", "method": {"name": "r²SCAN, from the stresses under strains of about 1% with the atoms relaxed, at 0 K", "program": "dft", "known_error": "In our tests of r²SCAN on semiconductors and insulators without moments, the bulk modulus was typically 6% from the measured one (167 crystals), and the shear modulus 4%, mostly too high (57)."}, "notes": ["The constants are the independent ones, in Voigt's notation.", "The first three moduli are a polycrystal's, as Hill's means of Reuss's and Voigt's bounds, and they give the sound speeds and the Debye temperature. The hydrostatic bulk modulus is a single crystal's, in the limit of zero pressure. The minimum conductivity is Cahill's estimate of what vibrations alone would carry in the same solid fully disordered, at high temperature, and isn't the crystal's.", "An elastically stable crystal can still have unstable vibrations.", "The values leave out spin–orbit coupling.", "The remaining notes are on the crystal's structure and ground state.", "The gap of an oxide of Zn, Cd, In or tetravalent Sn in r²SCAN is often half the real one."], "structure": {"cell": {"a": 10.162}, "sites": [["In", "4a", 0, 0, 0], ["In", "24g", 0.5006, 0.25, 0.25], ["Ge", "4b", 0.5, 0.5, 0.5], ["Ir", "4c", 0.25, 0.25, 0.25], ["O", "16e", 0.6011, 0.6011, 0.6011], ["O", "16e", 0.8796, 0.8796, 0.8796]], "relaxed_in": "r²SCAN", "starting_structure": "a calculated one from the Materials Project"}, "values": {"bulk_modulus_GPa": 134, "shear_modulus_GPa": 52.4, "young_modulus_GPa": 139, "poisson_ratio": 0.33, "elastically_stable": true, "elastic_constants_GPa": {"C11": 240, "C12": 80.3, "C44": 39.2}, "density_g_per_cm3": 7.57, "hydrostatic_bulk_modulus_GPa": 134, "bulk_modulus_bounds_GPa": [134, 134], "shear_modulus_bounds_GPa": [49.3, 55.5], "universal_anisotropy_index": 0.64, "bulk_over_shear_modulus": 2.55, "young_moduli_along_x_y_z_GPa": [200, 200, 200], "linear_compressibilities_along_x_y_z_per_TPa": [2.49, 2.49, 2.49], "longitudinal_sound_speed_km_per_s": 5.18, "transverse_sound_speed_km_per_s": 2.63, "mean_sound_speed_km_per_s": 2.95, "debye_temperature_K": 353, "minimum_lattice_thermal_conductivity_W_per_m_K": 0.94}, "ground_state": {"method": "r²SCAN", "program": "dft", "energy_above_hull_meV_per_atom": 0, "magnetic_order": "none"}, "run_times": {"this_property": ["r²SCAN relaxation in a fixed cell for the elastic constants, 3 runs (17 atoms, 6×6×6 k-mesh): from 24 s (3 steps) to 1.8 min (8 steps) on 16 vCPUs, summing to 3.2 min."]}}